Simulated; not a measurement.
{"title": "On fluorinated bixbyite In₂O₃(111), with 3.4 F per nm², Al(CH₃)₃ hands one CH₃ to one In atom that has 1 already, and leaves with one of the surface's halogen atoms", "sort": "barrier of a ligand exchange", "process": "A model of a step in thermal atomic layer etching. Materials and reagents are varied systematically, so this pair needn't be a known or workable etch.", "equation": "F* + Al(CH₃)₃ → CH₃* + AlF(CH₃)₂", "notation": "A star marks what is bound to the surface. Each gas is the one written molecule, though some would condense or form dimers, as those of Al and Ga do strongly.", "surface": "fluorinated bixbyite In₂O₃(111), with 3.4 F per nm². The reacting atom is one of the top In atoms, chosen for its bonds to F. Before any exchange it has 3 O and 3 F as neighbours, of which no F is terminal. Only paths that hand the ligand to that atom were searched. It already carries 1 CH₃ in place of as many of the surface's F, in the lowest form that a search with the potential and DFT's relaxations found. That state may be metastable, since the learned potential met a form 0.64 eV below its own lowest, in which a ligand broke up or bonded to another atom than a metal's, and which DFT didn't calculate.", "series": [{"series": "On fluorides and fluorinated surfaces, Al(CH₃)₃ hands one CH₃ to a metal atom that has 1 already, and leaves with one of the surface's halogen atoms", "what_changes": "the surface", "here": "fluorinated bixbyite In₂O₃(111), with 3.4 F per nm²"}, {"series": "On fluorinated bixbyite In₂O₃(111), with 3.4 F per nm², Al(CH₃)₃ hands one CH₃ after another to one In atom", "what_changes": "the number that the atom has already", "here": 1}], "method": {"slab": "The slab was cut from the bulk crystal, with 3 trilayers, of which the lowest is held. Some of the top layer's O were each exchanged for two F, at places that were sought with the learned potential PET-MAD and ranked in r²SCAN+rVV10. Its back has the same ending, which is held too. For this record DFT relaxed all but the 43 held atoms of the slab's 129 (In₄₈CH₃O₆₆F₁₁), in a periodic cell of 14.32 by 14.32 Å at 120° (1.78 nm²) that is 25 Å high.", "dft": "Plane-wave PAW DFT, with a cutoff of 570 eV (around which the plane waves fade out), a 2×2 mesh of k-points shifted from Γ by 0.5 and 0.5 of a step, Gaussian smearing of 0.02 eV and a dipole correction. Each gas is one molecule in a box, at the same cutoff. Structures were converged on r²SCAN+rVV10's own forces, to 0.03 eV/Å unless a doubt says otherwise, by our optimiser, in which a learned potential only chooses the next point. Each energy is then a single point with a search for lower electronic states, magnetic ones included. The values in HSE06-D3(BJ), rev-vdW-DF2, RPBE and ωB97M-V are such single points on r²SCAN+rVV10's structures, and not those methods' own minima or saddles. RPBE has no dispersion term, so can put a state that dispersion binds, as it does a large adsorbed molecule, far too high.", "search": "Paths were searched with the potential PET-MAD (PET-MAD-S 1.6, learned from r²SCAN without spin), with D3(BJ) added. From 30 choices of reacting atoms it relaxed 339 poses with the bonds half made, tried to climb from 48 of them to saddles, and drove the bonds from 52 other starts, and found 7 paths, repeats included. The choices were of these sorts: Al goes to a bridging F of the same In atom; Al goes to a bridging F that isn't bonded to that In atom. 7 of the lowest paths were then tried in DFT. The record gives one that runs downhill from the gas if there is one, and otherwise the lowest, preferring those without side reactions. Each saddle has a negative curvature in DFT, and was followed down on both sides. A lower path, or another reaction altogether, may exist. Any barrier between the gas and the path's start wasn't searched for in DFT. Where a path's products lie above its saddle, it was ranked mostly by their energy in the potential. DFT relaxed the adsorbed complex from a given start, which came from a separate calculation of this gas's adsorption anywhere on this face, before it carried any CH₃.", "zero_point_terms": "They are harmonic, from the vibrations of 9 atoms at and around the reacting bonds, with all the others held. None is given for a value whose free molecule isn't wholly among those atoms.", "warnings": "The optimiser's points go through the program's interface for dynamics, which can warn of a trajectory's energy whenever the search jumps to an unrelated structure. A real change of electronic state at a given structure shows against its single point, and is then listed as a doubt."}, "known_errors": ["This sort missed our check against the temperatures at which chlorosilanes begin to exchange Cl for F on fluoride powders, which tests only an order. Over 14 cases, the path's highest point over the free reagent in r²SCAN+rVV10 put 16 of 22 like pairs (73%) in the measured order, where the mark was 75% and chance gives 50%. No other reagent or sort of surface was tested. Si(CH₃)₄, which doesn't react, lay above SiCl₄ on 5 of the 5 fluorides that have both values, where the mark was 5 of 6. No single step's measured barrier was found.", "A search with twice the effort and another seed led DFT to a highest saddle or a product over 0.1 eV lower in 8 of 28 repeated cases (by up to 1.19 eV), and to another sort of outcome in 3. On bare oxides alone, it found a lower one in 4 of 7. A finer k-mesh changed 14 cases' energies by 0.003 eV on average (0.4% of their mean size), and by at most 0.01.", "Molecules and crystals passed our check of the changes between like cases, against measured or tabulated enthalpies, which include the vibrations that these energies lack. r²SCAN+rVV10's mean errors, with their shares of the enthalpies' mean size, were 0.17 eV (5%) for 19 sublimations of halides, 0.10 eV (9%) for 13 gaseous dimers and adducts, 0.31 eV (33%) for 9 gas reactions that each exchange two to four F for Cl (half of it from InF₃ alone) and 0.33 eV (35%) for 4 reactions that form gaseous acetylacetonates. In the first two groups its values mostly lie above the enthalpies. On r²SCAN+rVV10's structures the four shares were 4, 8, 50 and 52% in HSE06-D3(BJ); 11, 10, 39 and 46% in rev-vdW-DF2; 43, 42, 41 and 53% in RPBE; 4, 5, 35 and 24% in ωB97M-V.", "Energies are electronic ones, extrapolated to no smearing, with no zero-point, thermal or entropy terms and no spin–orbit coupling. They hold for this slab and coverage, and the slab's size wasn't varied for this case.", "No deeper bound state was searched for in this case."], "doubts": ["Some of these results are doubtful; see the notes after them."], "reacting_bonds": {"site_and_mechanism": "Al goes to a bridging F of the same In atom", "bonds_to_form": ["C131–In102", "Al130–F121"], "bonds_to_break": ["Al130–C131"], "bonds_free_to_break_or_stay": ["F121–In101", "F121–In102", "F121–In111"]}, "outcome": "Three saddles were found on the path. The step's largest rise is from the path's end to the products apart.", "values": [{"quantity": "barrier, with further reactions", "definition": "The energy of saddle 2 less that of the adsorbed complex. It's the path's largest rise from a minimum to a later saddle. The path itself starts 1.00 eV above the latter, and no barrier between those two was calculated. It isn't that of the equation as written, since other bonds have changed too (in saddle 2, In102–C126 parted).", "eV": {"r²SCAN+rVV10": 1.6, "HSE06-D3(BJ)": 1.57, "rev-vdW-DF2": 1.42, "RPBE": 1.23, "ωB97M-V": 1.64}, "agreement": "The slab's 4 methods with dispersion span 0.22 eV, or 14% of r²SCAN+rVV10's value.", "zero_point_term_to_add_eV": {"r²SCAN+rVV10": 0.0}}, {"quantity": "saddle's energy from the gas, with further reactions", "definition": "The energy of saddle 2 less that of the reactants apart. It's negative where the saddle lies below the gas's level. It isn't that of the equation as written, since other bonds have changed too (in saddle 2, In102–C126 parted).", "eV": {"r²SCAN+rVV10": -0.4, "HSE06-D3(BJ)": -0.46, "rev-vdW-DF2": -0.14, "RPBE": 0.92, "ωB97M-V": -0.36}, "agreement": "The slab's 4 methods with dispersion agree on the sign, and span 0.32 eV, or 80% of r²SCAN+rVV10's value. RPBE, without dispersion, has the opposite sign to r²SCAN+rVV10."}, {"quantity": "reverse barrier, with further reactions", "definition": "The energy of saddle 2 less that of the path's end. It's the largest such rise on the way back from the path's end. It isn't that of the equation as written, since other bonds have changed too (in saddle 2, In102–C126 parted; in the path's end, In102–C126 parted).", "eV": {"r²SCAN+rVV10": 2.3, "HSE06-D3(BJ)": 2.43, "rev-vdW-DF2": 2.24, "RPBE": 2.25, "ωB97M-V": 2.36}, "agreement": "The slab's 4 methods with dispersion span 0.19 eV, or 8% of r²SCAN+rVV10's value.", "zero_point_term_to_add_eV": {"r²SCAN+rVV10": -0.03}}, {"quantity": "largest rise, with further reactions", "definition": "Each method's own largest rise from one state to a later one, between the reactants and the products, among the states that it calculated. In r²SCAN+rVV10 it's from the path's end to the products apart. It isn't that of the equation as written, since other bonds have changed too (in the surface after the step, In102–C126 parted; in the path's end, In102–C126 parted).", "eV": {"r²SCAN+rVV10": 2.57, "HSE06-D3(BJ)": 2.59, "rev-vdW-DF2": 2.08, "RPBE": 1.23, "ωB97M-V": 2.53}, "agreement": "The slab's 4 methods with dispersion span 0.51 eV, or 20% of r²SCAN+rVV10's value."}, {"quantity": "adsorption energy", "definition": "The energy of the adsorbed complex less that of the reactants apart. It's negative where the gas binds. That state is a chemically bound adduct, with Al130–O114 formed.", "eV": {"r²SCAN+rVV10": -2.01, "HSE06-D3(BJ)": -2.03, "rev-vdW-DF2": -1.56, "RPBE": -0.3, "ωB97M-V": -2.0}, "agreement": "The slab's 4 methods with dispersion agree on the sign, and span 0.47 eV, or 23% of r²SCAN+rVV10's value. RPBE, without dispersion, has the same sign as r²SCAN+rVV10."}, {"quantity": "reaction energy, with further reactions", "definition": "The energy of the products apart less that of the reactants apart. It's negative where the step releases energy. The surface after was relaxed from this path's end, and may not be in its lowest form. It isn't that of the equation as written, since other bonds have changed too (in the surface after the step, In102–C126 parted).", "eV": {"r²SCAN+rVV10": -0.14, "HSE06-D3(BJ)": -0.3, "rev-vdW-DF2": -0.29, "RPBE": -0.16, "ωB97M-V": -0.19}, "agreement": "The slab's 4 methods with dispersion agree on the sign, and span 0.16 eV, or 114% of r²SCAN+rVV10's value. RPBE, without dispersion, has the same sign as r²SCAN+rVV10."}, {"quantity": "reaction energy before anything leaves, with further reactions", "definition": "The energy of the path's end less that of the reactants apart. It isn't that of the equation as written, since other bonds have changed too (in the path's end, In102–C126 parted).", "eV": {"r²SCAN+rVV10": -2.7, "HSE06-D3(BJ)": -2.89, "rev-vdW-DF2": -2.37, "RPBE": -1.32, "ωB97M-V": -2.72}, "agreement": "The slab's 4 methods with dispersion agree on the sign, and span 0.52 eV, or 19% of r²SCAN+rVV10's value. RPBE, without dispersion, has the same sign as r²SCAN+rVV10."}, {"quantity": "desorption energy of what leaves, with further reactions", "definition": "The energy of the products apart less that of the path's end. It includes the surface's relaxation afterwards, and no barrier to it was searched for. It isn't that of the equation as written, since other bonds have changed too (in the surface after the step, In102–C126 parted; in the path's end, In102–C126 parted).", "eV": {"r²SCAN+rVV10": 2.57, "HSE06-D3(BJ)": 2.59, "rev-vdW-DF2": 2.08, "RPBE": 1.16, "ωB97M-V": 2.53}, "agreement": "The slab's 4 methods with dispersion agree on the sign, and span 0.51 eV, or 20% of r²SCAN+rVV10's value. RPBE, without dispersion, has the same sign as r²SCAN+rVV10."}], "notes": ["Where two minima follow each other on the path, the saddle between them wasn't located. They can differ in conformation or in bonding.", "The bond Al130–F121 is already made at the path's start, so the reagent is chemically bound there, and any barrier to that bond's forming is unknown.", "No rate is given, since the barrier or the vibrations that were calculated don't support one."], "states": {"about": "All of these are r²SCAN+rVV10's, unless a key names another method. An atom's number is its place in the cell, and a bonded neighbour is any atom within about 1.3 times the sum of the covalent radii, which at a saddle can be a mere contact. Energies count from the surface before the step, with any arriving gas far away. An imaginary wavenumber is from DFT's curvature along a direction that the optimiser's model gave, so its size is a lower limit. Stiff vibrations are the harmonic ones above 1300 cm⁻¹, of the atoms around the reacting bonds alone. A slab's gap and edges are those of the whole thin slab at its k-points, surface states and underside included, so they aren't the material's own. Those points omit Γ, so they can overstate even the slab's gap, and serve only to compare states. Where a molecule has no bound empty level, its LUMO is a state of its box. The dipole is the whole cell's, and is positive where its positive end is on top.", "in_order": [{"state": "the surface before the step", "is": "a minimum", "lengths_Å": {"F121–In101": 2.29, "F121–In102": 2.39, "F121–In111": 2.23}, "bonded_neighbours_Å": {"In101": "O120 2.11, O113 2.13, O76 2.21, O92 2.25, O85 2.27, F121 2.29", "In102": "O85 2.12, O84 2.18, O86 2.18, C126 2.20, F121 2.39, F122 2.41", "In111": "O89 2.08, O92 2.14, O118 2.17, O86 2.28, F125 2.20, F121 2.23", "F121": "In111 2.23, In101 2.29, In102 2.39"}, "bader_charges_e": {"In101": 1.97, "In102": 1.79, "In111": 2.02, "F121": -0.79}, "gap_eV": {"r²SCAN+rVV10": 2.02, "HSE06-D3(BJ)": 2.98}, "band_edges_from_the_vacuum_eV": {"r²SCAN+rVV10": {"highest_filled": -7.12, "lowest_empty": -5.1}, "HSE06-D3(BJ)": {"highest_filled": -7.81, "lowest_empty": -4.83}}, "dipole_e_Å": 0.17}, {"state": "the arriving gas", "is": "a molecule of AlC₃H₉", "lengths_Å": {"Al130–C131": 1.95}, "stiff_vibrations_per_cm": [1443, 1446, 3009, 3071, 3098], "bonded_neighbours_Å": {"Al130": "C131 1.95, C135 1.95, C139 1.95", "C131": "H132 1.09, H133 1.09, H134 1.10, Al130 1.95"}, "bader_charges_e": {"Al130": 2.35, "C131": -0.75}, "homo_lumo_gap_eV": {"r²SCAN+rVV10": 5.76, "HSE06-D3(BJ)": 6.42}}, {"state": "the adsorbed complex", "is": "a minimum off the path, the lowest that was found with the gas whole, which may lie at another site", "energy_eV": -2.01, "lengths_Å": {"Al130–C131": 1.96, "Al130–O114": 1.84, "C135–In98": 2.38}, "stiff_vibrations_per_cm": [1438, 1451, 3008, 3069, 3099], "bonded_neighbours_Å": {"In98": "O93 2.10, O94 2.22, O91 2.22, O114 2.27, O74 2.28, C135 2.38", "O114": "Al130 1.84, In99 2.17, In104 2.19, In98 2.27", "Al130": "O114 1.84, C131 1.96, C139 1.96, C135 2.17", "C131": "H133 1.09, H134 1.09, H132 1.10, Al130 1.96", "C135": "H137 1.09, H138 1.10, H136 1.10, Al130 2.17, In98 2.38"}, "bader_charges_e": {"In98": 1.88, "O114": -1.45, "Al130": 2.43, "C131": -0.74, "C135": -0.69, "sum over the atoms from the gas": 0.24}, "gap_eV": {"r²SCAN+rVV10": 1.44, "HSE06-D3(BJ)": 2.28}, "dipole_e_Å": 0.16, "other_bonds_since_the_reactants": "In98–C135 and O114–Al130 formed"}, {"state": "the path's start", "is": "a minimum", "energy_eV": -1.01, "lengths_Å": {"C131–In102": 4.53, "Al130–F121": 1.81, "Al130–C131": 1.96, "F121–In101": 2.25, "F121–In102": 2.52, "F121–In111": 2.86}, "other_bonds_since_the_reactants": "In111–C135 formed"}, {"state": "saddle 1", "is": "a saddle", "energy_eV": -0.87, "lengths_Å": {"C131–In102": 4.41, "Al130–F121": 1.82, "Al130–C131": 1.96, "F121–In101": 2.39, "F121–In102": 2.34, "F121–In111": 2.84}, "angles_deg": {"Al130–C131–In102": 62, "F121–In102–C131": 40, "C131–Al130–F121": 106, "In101–F121–Al130": 120, "In102–F121–Al130": 140, "In111–F121–Al130": 86}, "imaginary_wavenumber_per_cm": 90, "stiff_vibrations_per_cm": [1451, 1455, 3005, 3072, 3079], "bonded_neighbours_Å": {"In101": "O120 2.09, O113 2.12, O76 2.18, O92 2.20, O85 2.28, F121 2.39", "In102": "O84 2.08, O86 2.11, O85 2.13, F122 2.25, F121 2.34, C126 2.50", "In111": "O89 2.08, O92 2.18, O118 2.19, O86 2.38, F125 2.33, C135 2.46", "F121": "Al130 1.82, In102 2.34, In101 2.39", "Al130": "F121 1.82, C139 1.95, C131 1.96, C135 2.07", "C131": "H132 1.09, H133 1.09, H134 1.10, Al130 1.96"}, "bader_charges_e": {"In101": 1.95, "In102": 1.92, "In111": 1.91, "F121": -0.9, "Al130": 2.43, "C131": -0.74}, "gap_eV": {"r²SCAN+rVV10": 1.74, "HSE06-D3(BJ)": 2.6}, "dipole_e_Å": 0.31, "other_bonds_since_the_reactants": "In109–C126 and In111–C135 formed"}, {"state": "intermediate 1", "is": "a minimum", "energy_eV": -0.97, "lengths_Å": {"C131–In102": 4.43, "Al130–F121": 1.82, "Al130–C131": 1.95, "F121–In101": 2.43, "F121–In102": 2.28, "F121–In111": 2.83}, "other_bonds_since_the_reactants": "In109–C126 and In111–C135 formed, and In102–C126 parted"}, {"state": "intermediate 2", "is": "a minimum", "energy_eV": -0.97, "lengths_Å": {"C131–In102": 4.43, "Al130–F121": 1.82, "Al130–C131": 1.95, "F121–In101": 2.39, "F121–In102": 2.3, "F121–In111": 2.83}, "other_bonds_since_the_reactants": "In109–C126 and In111–C135 formed, and In102–C126 parted"}, {"state": "saddle 2", "is": "a saddle", "energy_eV": -0.4, "lengths_Å": {"C131–In102": 2.95, "Al130–F121": 1.87, "Al130–C131": 2.01, "F121–In101": 2.37, "F121–In102": 2.43, "F121–In111": 2.41}, "angles_deg": {"Al130–C131–In102": 86, "F121–In102–C131": 67, "C131–Al130–F121": 101, "In101–F121–Al130": 134, "In102–F121–Al130": 106, "In111–F121–Al130": 114}, "imaginary_wavenumber_per_cm": 95, "stiff_vibrations_per_cm": [1428, 1450, 2970, 3075, 3106], "bonded_neighbours_Å": {"In101": "O113 2.09, O120 2.11, O76 2.18, O85 2.24, O92 2.27, F121 2.37", "In102": "O84 2.07, O85 2.08, O86 2.10, F122 2.24, F121 2.43", "In111": "O89 2.06, O92 2.14, O118 2.15, O86 2.30, F125 2.19, F121 2.41", "F121": "Al130 1.87, In101 2.37, In111 2.41, In102 2.43", "Al130": "F121 1.87, C139 1.95, C135 1.96, C131 2.01", "C131": "H132 1.09, H134 1.09, H133 1.10, Al130 2.01"}, "bader_charges_e": {"In101": 1.95, "In102": 1.91, "In111": 1.99, "F121": -0.89, "Al130": 2.42, "C131": -0.73}, "gap_eV": {"r²SCAN+rVV10": 1.36, "HSE06-D3(BJ)": 2.22}, "dipole_e_Å": 0.09, "other_bonds_since_the_reactants": "In109–C126 formed, and In102–C126 parted"}, {"state": "intermediate 3", "is": "a minimum", "energy_eV": -0.96, "lengths_Å": {"C131–In102": 2.19, "Al130–F121": 1.75, "Al130–C131": 2.53, "F121–In101": 2.67, "F121–In102": 3.35, "F121–In111": 2.31}, "other_bonds_since_the_reactants": "In109–C126 formed, and In102–C126 parted"}, {"state": "saddle 3", "is": "a saddle", "energy_eV": -0.91, "lengths_Å": {"C131–In102": 2.18, "Al130–F121": 1.73, "Al130–C131": 2.96, "F121–In101": 2.76, "F121–In102": 3.35, "F121–In111": 2.27}, "angles_deg": {"Al130–C131–In102": 121, "F121–In102–C131": 54, "C131–Al130–F121": 64, "In101–F121–Al130": 139, "In102–F121–Al130": 121, "In111–F121–Al130": 124}, "imaginary_wavenumber_per_cm": 54, "stiff_vibrations_per_cm": [1468, 1482, 3017, 3112, 3162], "bonded_neighbours_Å": {"In101": "O113 2.09, O120 2.11, O76 2.16, O85 2.21, O92 2.26", "In102": "O84 2.08, O85 2.13, O86 2.17, C131 2.18, F122 2.51", "In111": "O89 2.04, O92 2.13, O118 2.16, O86 2.25, F125 2.26, F121 2.27", "F121": "Al130 1.73, In111 2.27", "Al130": "F121 1.73, C139 1.93, C135 1.93", "C131": "H132 1.09, H133 1.09, H134 1.09, In102 2.18"}, "bader_charges_e": {"In101": 1.91, "In102": 1.67, "In111": 1.98, "F121": -0.89, "Al130": 2.4, "C131": -0.34}, "gap_eV": {"r²SCAN+rVV10": 1.74, "HSE06-D3(BJ)": 2.57}, "dipole_e_Å": 0.63, "other_bonds_since_the_reactants": "In109–C126 formed, and In102–C126 parted"}, {"state": "the path's end", "is": "a minimum", "energy_eV": -2.7, "lengths_Å": {"C131–In102": 2.17, "Al130–F121": 1.77, "Al130–C131": 4.46, "F121–In101": 3.97, "F121–In102": 4.4, "F121–In111": 2.16}, "stiff_vibrations_per_cm": [1423, 1457, 3016, 3100, 3135], "bonded_neighbours_Å": {"In101": "O113 2.08, O120 2.10, O76 2.15, O85 2.21, O92 2.22", "In102": "O84 2.07, O85 2.14, O86 2.19, C131 2.17, F122 2.40", "In111": "O89 2.06, O92 2.12, O118 2.14, O86 2.16, F121 2.16", "F121": "Al130 1.77, In111 2.16", "Al130": "F125 1.74, F121 1.77, C135 1.94, C139 1.98", "C131": "H132 1.09, H133 1.09, H134 1.09, In102 2.17"}, "bader_charges_e": {"In101": 1.89, "In102": 1.7, "In111": 1.95, "F121": -0.87, "Al130": 2.48, "C131": -0.4}, "gap_eV": {"r²SCAN+rVV10": 1.71, "HSE06-D3(BJ)": 2.54}, "dipole_e_Å": 0.15, "other_bonds_since_the_reactants": "In109–C126 and F125–Al130 formed, and In102–C126 and In111–F125 parted"}, {"state": "the surface after the step", "is": "a minimum", "lengths_Å": {"C131–In102": 2.19}, "stiff_vibrations_per_cm": [1428, 1462, 2976, 3048, 3107], "bonded_neighbours_Å": {"In101": "O120 2.09, O113 2.10, O76 2.15, O85 2.21, O92 2.22", "In102": "O84 2.08, O85 2.14, O86 2.19, C131 2.19, F122 2.40", "In111": "O89 2.05, O92 2.12, O118 2.14, O86 2.24, F125 2.19", "C131": "H132 1.09, H133 1.10, H134 1.10, In102 2.19"}, "bader_charges_e": {"In101": 1.89, "In102": 1.72, "In111": 1.95, "C131": -0.41}, "gap_eV": {"r²SCAN+rVV10": 1.7, "HSE06-D3(BJ)": 2.52}, "band_edges_from_the_vacuum_eV": {"r²SCAN+rVV10": {"highest_filled": -6.72, "lowest_empty": -5.03}, "HSE06-D3(BJ)": {"highest_filled": -7.29, "lowest_empty": -4.77}}, "dipole_e_Å": 0.22, "other_bonds_since_the_reactants": "In109–C126 formed, and In102–C126 parted"}, {"state": "the leaving gas", "is": "a molecule of AlC₂H₆F", "lengths_Å": {"Al130–F121": 1.66}, "bonded_neighbours_Å": {"F121": "Al130 1.66", "Al130": "F121 1.66, C135 1.94, C139 1.94"}, "bader_charges_e": {"F121": -0.89, "Al130": 2.41}, "homo_lumo_gap_eV": {"r²SCAN+rVV10": 6.15, "HSE06-D3(BJ)": 6.69}}]}, "structures": {"about": "Positions in Å of the reacting groups and the atoms that hold them, with the vacuum along +z. The minima and saddles are r²SCAN+rVV10's. The slab is periodic in its plane, so two bonded atoms may be printed a cell apart.", "the path's start": "O76 5.19 9.07 10.94; O84 8.84 13.39 12.28; O85 7.16 10.58 12.35; O86 5.43 13.37 12.42; O89 1.93 13.24 12.53; O92 3.65 10.71 12.63; In101 5.37 9.37 13.08; In102 7.19 12.47 13.30; In111 3.56 12.63 13.67; O113 3.80 8.09 13.67; O118 3.63 14.82 13.95; O120 6.93 8.30 13.99; F121 5.67 10.96 14.63; F122 9.00 11.31 14.34; F125 1.60 11.84 14.68; C126 7.35 13.75 15.09; Al130 4.83 11.08 16.23; C131 6.25 11.26 17.56; H132 6.39 12.27 17.95; H133 6.03 10.63 18.43; H134 7.22 10.93 17.18; C135 3.89 12.93 16.07; H136 2.93 13.40 15.86; H137 3.64 12.52 17.07; H138 4.61 13.73 16.23; C139 3.48 9.67 16.37; H140 3.10 9.67 17.40; H141 2.61 9.87 15.73; H142 3.85 8.67 16.15", "saddle 1": "O76 5.18 9.06 10.93; O84 8.88 13.37 12.23; O85 7.17 10.54 12.30; O86 5.50 13.38 12.46; O89 1.96 13.24 12.52; O92 3.69 10.72 12.65; In101 5.37 9.37 13.08; In102 7.26 12.48 13.18; In111 3.59 12.65 13.67; O113 3.80 8.09 13.67; O118 3.64 14.83 13.93; O120 6.93 8.32 14.01; F121 5.86 11.19 14.55; F122 8.87 11.38 14.32; F125 1.66 11.82 14.67; C126 7.53 14.16 15.01; Al130 5.09 11.26 16.19; C131 6.56 11.60 17.45; H132 6.72 12.66 17.67; H133 6.36 11.11 18.40; H134 7.51 11.20 17.09; C135 3.95 12.98 16.08; H136 2.93 13.31 15.89; H137 3.79 12.56 17.10; H138 4.57 13.86 16.20; C139 3.93 9.70 16.39; H140 3.63 9.65 17.44; H141 3.00 9.80 15.82; H142 4.38 8.74 16.14", "saddle 2": "O76 5.19 9.04 10.90; O84 8.82 13.36 12.41; O85 7.16 10.46 12.33; O86 5.61 13.36 12.51; O89 1.94 13.25 12.45; O92 3.65 10.70 12.49; In101 5.37 9.33 13.05; In102 7.26 12.31 13.28; In111 3.64 12.62 13.44; O113 3.79 8.16 13.75; O118 3.71 14.71 13.93; O120 6.95 8.28 13.98; F121 5.38 11.27 14.41; F122 8.98 11.26 14.26; F125 1.94 11.88 14.60; C126 7.56 15.35 15.28; Al130 5.65 11.58 16.23; C131 7.51 12.34 16.22; H132 8.15 12.99 15.62; H133 7.31 12.97 17.10; H134 8.15 11.52 16.53; C135 4.26 12.91 16.65; H136 3.24 12.53 16.58; H137 4.41 13.16 17.71; H138 4.29 13.87 16.12; C139 5.58 9.80 17.02; H140 5.90 9.80 18.07; H141 4.58 9.38 16.99; H142 6.24 9.10 16.49", "saddle 3": "O76 5.20 9.03 10.90; O84 8.81 13.34 12.41; O85 7.13 10.51 12.38; O86 5.53 13.36 12.41; O89 1.91 13.26 12.44; O92 3.67 10.69 12.46; In101 5.38 9.33 13.03; In102 7.23 12.39 13.37; In111 3.63 12.63 13.35; O113 3.80 8.17 13.76; O118 3.70 14.69 13.98; O120 6.94 8.31 14.02; F121 4.49 11.19 14.87; F122 9.19 11.21 14.39; F125 1.91 11.96 14.66; C126 7.72 15.31 15.37; Al130 4.28 11.35 16.58; C131 6.90 12.24 15.52; H132 7.80 12.58 16.01; H133 6.06 12.85 15.86; H134 6.77 11.18 15.74; C135 3.69 13.08 17.17; H136 2.64 13.03 17.48; H137 4.26 13.44 18.03; H138 3.75 13.84 16.39; C139 4.59 9.65 17.45; H140 5.14 9.76 18.39; H141 3.64 9.16 17.69; H142 5.15 8.97 16.80", "the path's end": "O76 5.18 9.02 10.87; O84 8.76 13.30 12.37; O85 7.17 10.43 12.30; O86 5.57 13.42 12.31; O89 1.89 13.14 12.61; O92 3.77 10.70 12.56; In101 5.42 9.27 12.99; In102 7.19 12.33 13.29; In111 3.79 12.69 13.28; O113 3.82 8.14 13.70; O118 3.73 14.73 13.91; O120 6.95 8.28 14.02; F121 3.25 11.79 15.16; F122 9.05 11.25 14.36; F125 0.67 12.15 15.32; C126 7.77 14.87 15.35; Al130 1.90 11.27 16.19; C131 6.20 11.91 15.18; H132 7.02 11.83 15.89; H133 5.52 12.68 15.53; H134 5.67 10.95 15.20; C135 2.17 11.95 17.98; H136 1.30 11.80 18.62; H137 3.02 11.46 18.48; H138 2.38 13.02 17.98; C139 1.57 9.34 15.85; H140 1.27 8.87 16.80; H141 0.72 9.15 15.18; H142 2.44 8.75 15.54"}, "notes_on_the_results": {"doubts": ["The path's start lies 1.00 eV above the adsorbed complex. No path up to it was converged, so a higher saddle may lie there.", "By intermediate 1, In102–C126 parted too. The equation doesn't show that, and the energies include it.", "The barrier counts from a state in which one of the gas's ligands is also bonded to another metal atom than the reacting one, and so includes its release from there.", "By saddle 2, In102–C126 parted too. The equation doesn't show that, so the barrier may be partly another reaction's.", "In the adsorbed complex, from which the barrier counts, the gas is bonded to In98 and O114 and not to the reacting site. In r²SCAN+rVV10 1.00 eV of that value is its move from there to the path's start."]}, "run_times": ["search for low forms with the learned potential PET-MAD and D3(BJ), 2 runs (129 to 132 atoms): 1,470 to 2,471 s each on 16 vCPUs (AMD EPYC).", "r²SCAN+rVV10 relaxation, with the learned potential PET-MAD choosing the steps, 15 runs (126 to 142 atoms): 103 to 956 s each on 16 vCPUs (AMD EPYC, AMD EPYC 9755, Intel Xeon, Intel Xeon 6975P-C).", "r²SCAN+rVV10 single point, with a search for lower electronic states, 23 runs (126 to 142 atoms): 194 to 880 s each on 16 vCPUs (AMD EPYC, AMD EPYC 9755, Intel Xeon 6975P-C, Intel Xeon Platinum 8124M, Intel Xeon Platinum 8259CL).", "search for a molecule's low forms with the learned potential OrbMol-v2, 2 runs (10 to 13 atoms): 18 s each on 8 vCPUs (AMD EPYC).", "search for the step's paths with the learned potential PET-MAD and D3(BJ) (142 atoms): 20,392 s on 16 vCPUs (AMD EPYC).", "r²SCAN+rVV10 relaxation of a molecule in the DFT code, with the learned potential PET-MAD choosing the steps, 3 runs (10 to 13 atoms): 21 to 46 s each on 8 vCPUs (AMD EPYC, AMD EPYC 9755).", "r²SCAN+rVV10 single point of a molecule in the DFT code, with a search for lower electronic states, 5 runs (10 to 13 atoms): 26 to 59 s each on 8 vCPUs (AMD EPYC, AMD EPYC 9755).", "r²SCAN+rVV10 search for saddles and their ends in the DFT code, with the learned potential PET-MAD choosing the steps, 3 runs (142 atoms): 3,928 to 10,402 s each on 16 vCPUs (AMD EPYC 9755, Intel Xeon).", "rev-vdW-DF2 single point of a molecule in the DFT code, with a search for lower electronic states, 4 runs (10 to 13 atoms): 19 to 33 s each on 8 vCPUs (AMD EPYC, AMD EPYC 9755).", "RPBE single point of a molecule in the DFT code, with a search for lower electronic states, 4 runs (10 to 13 atoms): 11 to 19 s each on 8 vCPUs (AMD EPYC, AMD EPYC 9755).", "HSE06-D3(BJ) single point of a molecule in the DFT code, with a search for lower electronic states, 4 runs (10 to 13 atoms): 29 to 46 s each on 8 vCPUs (AMD EPYC, AMD EPYC 9755).", "ωB97M-V single point of a molecule in the DFT code, with a search for lower electronic states, 2 runs (10 to 13 atoms): 101 to 118 s each on 8 vCPUs (AMD EPYC, AMD EPYC 9755).", "rev-vdW-DF2 single point, with a search for lower electronic states, 5 runs (126 to 142 atoms): 167 to 574 s each on 16 vCPUs (AMD EPYC, AMD EPYC 9755, Intel Xeon, Intel Xeon 6975P-C).", "RPBE single point, with a search for lower electronic states, 5 runs (126 to 142 atoms): 143 to 446 s each on 16 vCPUs (AMD EPYC, AMD EPYC 9755, Intel Xeon).", "HSE06-D3(BJ) single point, with a search for lower electronic states, 2 runs (129 to 142 atoms): 36 to 43 s each on one H100.", "ωB97M-V single point, with a search for lower electronic states, 2 runs (129 to 142 atoms): 112 to 121 s each on one H100.", "rev-vdW-DF2 single points on 6 structures in the DFT code, with a search for lower electronic states (142 atoms): 1,998 s on 16 vCPUs (Intel Xeon 6975P-C).", "RPBE single points on 6 structures in the DFT code, with a search for lower electronic states (142 atoms): 1,899 s on 16 vCPUs (Intel Xeon 6975P-C).", "HSE06-D3(BJ) single points on 6 structures in the DFT code, with a search for lower electronic states (142 atoms): 223 s on one H100.", "ωB97M-V single points on 6 structures in the DFT code, with a search for lower electronic states (142 atoms): 723 s on one H100.", "r²SCAN+rVV10 force constants by finite differences in the DFT code, 8 runs (129 to 142 atoms): 1,352 to 4,839 s each on 16 vCPUs (AMD EPYC 9755, Intel Xeon 6975P-C, Intel Xeon Platinum 8259CL, Intel Xeon Platinum 8375C).", "r²SCAN+rVV10 force constants by finite differences in the DFT code, 2 runs (10 to 13 atoms): 92 to 542 s each on 8 vCPUs (AMD EPYC 9755, Intel Xeon).", "HSE06-D3(BJ) single point, with a search for lower electronic states, 3 runs (126 to 132 atoms): 31 to 46 s each on one H200.", "ωB97M-V single point, with a search for lower electronic states, 3 runs (126 to 132 atoms): 99 to 112 s each on one H200.", "r²SCAN+rVV10 relaxation of a molecule in the DFT code, with the learned potential OrbMol-v2 choosing the steps, 2 runs (10 to 13 atoms): 20 to 28 s each on 16 vCPUs (AMD EPYC).", "a run of the DFT code that needed more memory, 2 runs (10 to 13 atoms): 31 to 49 s each on 8 vCPUs (AMD EPYC).", "ωB97M-V single point of a molecule in the DFT code, with a search for lower electronic states, 2 runs (10 to 13 atoms): 19 s each on one H200."]}